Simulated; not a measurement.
{"formula": "Nd4Ga2O9", "space_group": "P2_1/c", "property": "elastic stiffness", "method": {"name": "r²SCAN, from the stresses under strains of about 1% with the atoms relaxed, at 0 K", "program": "our DFT code", "known_error": "In our tests of r²SCAN on semiconductors and insulators without moments, the bulk modulus was typically 6% from the measured one (167 crystals), and the shear modulus 4%, mostly too high (57)."}, "notes": ["The constants are the independent ones, in Voigt's notation, with x along a and y in the plane of a and b.", "The first three moduli are a polycrystal's, as Hill's means of Reuss's and Voigt's bounds, and they give the sound speeds and the Debye temperature. The hydrostatic bulk modulus is a single crystal's, in the limit of zero pressure. The minimum conductivity is Cahill's estimate of what vibrations alone would carry in the same solid fully disordered, at high temperature, and isn't the crystal's.", "An elastically stable crystal can still have unstable vibrations.", "With 4f held in the core, any softening from those electrons' order or their response to a strain is left out. In our tests on 19 such crystals of trivalent lanthanides, eight of them elements, the bulk modulus was typically 4% from the measured one.", "The remaining notes are on the crystal's structure and ground state.", "Nd is calculated as trivalent, with its 4f electrons held in the core, so their moment and levels are left out. Its PAW file is pslibrary's, regenerated with an added f projector that was set by agreement with VASP.", "The gap in r²SCAN is usually too narrow, but the 4f levels that are left out, above all Pr's and Tb's, can really lie inside a wide gap, and make the real one narrower still."], "values": {"bulk_modulus_GPa": 124, "shear_modulus_GPa": 53.5, "young_modulus_GPa": 140, "poisson_ratio": 0.31, "elastically_stable": true, "elastic_constants_GPa": {"C11": 190, "C12": 85.6, "C13": 90.2, "C22": 218, "C23": 94.0, "C33": 177, "C44": 56.4, "C55": 53.2, "C66": 54.9, "C15": 3.7, "C25": -3.1, "C35": 3.4, "C46": 3.0}, "density_g_per_cm3": 6.1, "hydrostatic_bulk_modulus_GPa": 124, "bulk_modulus_bounds_GPa": [124, 125], "shear_modulus_bounds_GPa": [53.2, 53.9], "universal_anisotropy_index": 0.07, "bulk_over_shear_modulus": 2.33, "young_moduli_along_x_y_z_GPa": [136, 157, 118], "linear_compressibilities_along_x_y_z_per_TPa": [2.84, 2.15, 3.07], "longitudinal_sound_speed_km_per_s": 5.66, "transverse_sound_speed_km_per_s": 2.96, "mean_sound_speed_km_per_s": 3.31, "debye_temperature_K": 395, "minimum_lattice_thermal_conductivity_W_per_m_K": 1.0}, "structure": {"cell": {"a": 7.789, "b": 11.02, "c": 11.543, "beta": 109.09}, "sites": [["Nd", "4e", 0.0222, 0.1047, 0.2836], ["Nd", "4e", 0.1653, 0.6232, 0.5699], ["Nd", "4e", 0.3342, 0.1205, 0.9107], ["Nd", "4e", 0.4758, 0.5889, 0.1924], ["Ga", "4e", 0.1552, 0.185, 0.6151], ["Ga", "4e", 0.2833, 0.6879, 0.8728], ["O", "4e", 0.0672, 0.0097, 0.8969], ["O", "4e", 0.0677, 0.7486, 0.8865], ["O", "4e", 0.1385, 0.2294, 0.4605], ["O", "4e", 0.2036, 0.0309, 0.6773], ["O", "4e", 0.2659, 0.7261, 0.2319], ["O", "4e", 0.2812, 0.5282, 0.8333], ["O", "4e", 0.2847, 0.2241, 0.2487], ["O", "4e", 0.4227, 0.0055, 0.1053], ["O", "4e", 0.4266, 0.7346, 0.0242]], "relaxed_in": "r²SCAN", "starting_structure": "a calculated one from the Materials Project"}, "ground_state": {"method": "r²SCAN", "program": "our DFT code", "energy_above_hull_meV_per_atom": 14, "magnetic_order_without_4f_moments": "none"}, "run_times": {"this_property": ["Our DFT code, r²SCAN relaxation in a fixed cell for the elastic constants, 8 runs (60 atoms, 24 k-points): from 37 s (4 steps) to 94 s (5 steps) on 16 vCPUs, summing to 9.2 min.", "Our DFT code, r²SCAN relaxation in a fixed cell for the elastic constants (60 atoms, 24 k-points, 5 steps): 7 s on one H100 GPU.", "Together these used 2.4 vCPU-hours and 7 s of an H100."]}}